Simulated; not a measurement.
{"formula": "Ca2AgGaF8", "space_group": "Cmmm", "property": "spin–orbit splittings at the band edges", "method": {"name": "r²SCAN with spin–orbit coupling", "program": "dft", "known_error": "In our tests on 11 semiconductors with no atom heavier than tellurium, r²SCAN's split-off energies were typically 5% under the measured ones (in Carrier and Wei, arXiv:cond-mat/0403409), while its gaps are usually too narrow, and its spin splittings have had only one test against measurement (Sakano et al., arXiv:1205.3005)."}, "notes": ["The bands, and so the gap, were made self-consistent with spin–orbit coupling, with no atom moved.", "The crystal has an inversion, which with time reversal keeps every level twofold, so no band's spins are split.", "Coordinates of k are in the reciprocal axes of the conventional cell.", "The remaining notes are on the crystal's structure and ground state.", "r²SCAN puts Cu's and Ag's filled d levels too high, so such a compound's gap is typically 1 to 2 eV too narrow, and can close."], "structure": {"cell": {"a": 6.958, "b": 7.041, "c": 7.173}, "sites": [["Ag", "2a", 0, 0, 0], ["Ca", "4l", 0, 0.5, 0.2543], ["Ga", "2d", 0, 0, 0.5], ["F", "4g", 0.3158, 0, 0], ["F", "4h", 0.2787, 0, 0.5], ["F", "8n", 0, 0.1866, 0.3117]], "relaxed_in": "r²SCAN", "starting_structure": "a calculated one from the Alexandria database"}, "values": {"r²SCAN_gap_without_the_coupling_eV": 3.03, "r²SCAN_gap_with_the_coupling_eV": 2.98, "valence_top_at": "zone-boundary point k = (0.5, 0.5, 0.5)", "conduction_bottom_at": "Γ", "valence_spin_splitting_meV": 0, "valence_spin_splitting_coefficient_α_eV_Å": 0, "conduction_spin_splitting_meV": 0, "conduction_spin_splitting_coefficient_α_eV_Å": 0}, "ground_state": {"method": "r²SCAN", "program": "dft", "energy_above_hull_meV_per_atom": 51, "magnetic_order": "none"}, "notes_on_the_results": {"notes": ["Without the coupling, neither edge is a threefold level that lies clear of the other bands, so no split-off energy is given."]}, "run_times": {"this_property": ["r²SCAN+SOC single point with band energies (12 atoms, 72 k-points, with a search for the band edges over many further k-points): 12 s on 16 vCPUs (AMD EPYC)."]}}